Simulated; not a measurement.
{"formula": "Ti3Pd2Pt", "space_group": "P4/mmm", "property": "magnetic ordering temperature, exchange couplings and magnons", "method": {"name": "r²SCAN linear response, with a classical Monte Carlo", "program": "The DFT code and UppASD 6.0.2"}, "notes": ["The spins are turned slightly, with all the electrons free to relax, and the energy is mapped on E = −Σ J e·e over pairs of unit vectors, so a positive J favours parallel spins.", "The Curie–Weiss temperature is much rougher than an ordering temperature, and can have the wrong sign where couplings compete.", "A coupling's neighbours are the number of such pairs that an atom of its first site has, on average.", "An element's sites are numbered as they come in the structure.", "The values leave out spin–orbit coupling.", "The remaining notes are on the crystal's structure and ground state.", "r²SCAN can give a metal moments that are too large, or that the real one lacks, and can choose the wrong order."], "caution": "Some of these results are doubtful; see the notes after them.", "structure": {"cell": {"a": 2.826, "c": 11.581}, "sites": [["Ti", "1a", 0, 0, 0], ["Ti", "2g", 0, 0, 0.3343], ["Pd", "2h", 0.5, 0.5, 0.1659], ["Pt", "1d", 0.5, 0.5, 0.5]], "relaxed_in": "r²SCAN", "starting_structure": "a calculated one from the Alexandria database"}, "values": {"neel_temperature_K": 108, "mean_field_temperature_K": 308, "curie_weiss_temperature_K": 231, "model_keeps_the_order": true, "magnon_bandwidth_meV": 580, "fastest_magnon_speed_km_per_s": 5.9, "mean_spins_with_what_they_induce_μB": {"Ti1": 0.78, "Ti2": 0.77}, "chief_couplings": [{"pair": "Ti1–Ti1", "distance_Å": 2.83, "neighbours": 4, "spins": "parallel", "J_meV": 24.5}, {"pair": "Ti1–Ti1", "distance_Å": 4.0, "neighbours": 4, "spins": "parallel", "J_meV": -5.0}, {"pair": "Ti1–Ti1", "distance_Å": 5.65, "neighbours": 4, "spins": "parallel", "J_meV": -3.7}, {"pair": "Ti2–Ti2", "distance_Å": 2.83, "neighbours": 4, "spins": "parallel", "J_meV": 27.4}, {"pair": "Ti2–Ti2", "distance_Å": 3.84, "neighbours": 1, "spins": "opposed", "J_meV": -2.1}, {"pair": "Ti2–Ti2", "distance_Å": 4.0, "neighbours": 4, "spins": "parallel", "J_meV": -5.3}, {"pair": "Ti2–Ti2", "distance_Å": 5.65, "neighbours": 4, "spins": "parallel", "J_meV": -3.9}, {"pair": "Ti1–Ti2", "distance_Å": 3.87, "neighbours": 2, "spins": "opposed", "J_meV": -2.9}]}, "ground_state": {"method": "r²SCAN", "program": "dft", "energy_above_hull_meV_per_atom": 37, "magnetic_order": "antiferromagnetic", "kind_of_order_is_decided_in_this_method": false}, "notes_on_the_results": {"notes": ["In this calculation it is a metal.", "All of one atom's couplings add up to: Ti1 +68.8, Ti2 +81.5 meV. In such a sum each counts as positive where it favours this order. The model fades them out between 12 and 24 Å, and each sum is of the faded ones, though the chief couplings are given whole. In the model, parallel spins lie 8.8 meV per spin above this order, with the structure held.", "This order isn't quite stable in the model, but cooling it in UppASD finds nothing that is lower by a thousandth of its energy.", "In one direction its order has next to no stiffness, since its layers or chains are hardly coupled or since couplings cancel, and a lone layer or chain of such spins never quite orders. So the Monte Carlo's figure is only an estimate: the temperature at which the order spreads across the finite sample that was simulated, or across one of its layers. Whether and where the real crystal orders would depend on its anisotropy and on quantum fluctuations, which are left out. Couplings that oppose this order cancel 44% of those that favour it. The Monte Carlo's figure is sensitive to errors in that share.", "The magnons are from linear spin-wave theory without anisotropy. The long waves' speed in the slowest direction couldn't be settled. The higher magnons would be broadened by the electrons' spin flips. The model holds these small moments at a fixed size, so its magnons may be far off.", "The response is on a k-mesh of 867 points, with a smearing of 0.1 eV.", "Moments this small change their size as they turn, which the model leaves out, so the temperatures may be wrong by a factor of two or more.", "A metal's distant couplings converge slowly. In our test on 142 metals of up to 16 atoms, by the force theorem, a k-mesh 1.5 times as fine, with the couplings faded out by 36 Å, changed the mean-field temperature by a median 1%. It changed those stiffnesses and magnon speeds that we would give as values by a median 3%, and one in ten by over 14%, and it reversed the order's stability against small turns in 9 of the metals.", "The remaining notes are on the crystal's structure and ground state.", "The magnetic order is undecided, since the lowest states are too close to rank with confidence."]}, "run_times": {"this_property": ["r²SCAN single point (12 atoms, 98 k-points, spin-polarised, light settings): 26 s on 4 vCPUs (Intel Xeon).", "r²SCAN single point with exchange couplings (12 atoms, 867 k-points, spin-polarised): 27 min on 16 vCPUs (Intel Xeon).", "UppASD, classical Heisenberg Monte Carlo temperature scan with the model's ground state and spin waves (6 spins and 5,628 couplings per cell, supercells of some thousands of spins): 40 min on 4 vCPUs (Intel Xeon).", "Together these used 9.9 vCPU-hours."]}}